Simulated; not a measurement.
{"series": "Be in elemental metals, between the sites", "what_changes": "the host", "about": "These values are gathered from the members' own records, and the series may have further members that aren't given here. A pair of members is compared in the methods that have both. The methods disagree on it if two put it in opposite orders, each by more than any stated margin, and it's otherwise too close to tell if one is within that margin. Signs are counted likewise. A percentage is null where the mean size is within the margin. Agreement between methods doesn't show that they're right.", "quantities": [{"quantity": "the solution energy from the guest's element, in eV", "methods_and_checks": [{"for": ["Ti", "Zr", "Nb", "Hf", "Ta", "β-Ta", "β-W"], "about": "Calculated in the DFT code at 0 K, at r²SCAN's structures, which began from a learned potential's search. The other methods are single points. These solution energies haven't been checked against measurements."}, {"for": ["V"], "about": "The other methods are single points. These solution energies haven't been checked against measurements."}], "members": [{"member": "Ti", "r²SCAN": 1.65, "PBEsol": 1.68, "RPBE": 1.61, "optB86b-vdW": 1.66}, {"member": "V"}, {"member": "Zr", "r²SCAN": 1.4, "PBEsol": 1.4, "RPBE": 1.34, "optB86b-vdW": 1.38}, {"member": "Nb", "r²SCAN": 2.02, "PBEsol": 2.25, "RPBE": 2.02, "optB86b-vdW": 2.17}, {"member": "Hf", "r²SCAN": 1.76, "PBEsol": 1.82, "RPBE": 1.66, "optB86b-vdW": 1.78}, {"member": "Ta", "r²SCAN": 2.47, "PBEsol": 2.7, "RPBE": 2.41, "optB86b-vdW": 2.61}, {"member": "β-Ta", "r²SCAN": 1.42, "PBEsol": 1.48, "RPBE": 1.36, "optB86b-vdW": 1.41}, {"member": "β-W", "r²SCAN": 3.68, "PBEsol": 3.59, "RPBE": 3.46, "optB86b-vdW": 3.49}]}, {"quantity": "the migration barrier as an interstitial, along the easiest direction, in eV", "methods_and_checks": [{"for": ["Ti", "Zr", "Nb", "Hf", "Ta", "β-Ta", "β-W"], "about": "Calculated in the DFT code at 0 K, at r²SCAN's structures, which began from a learned potential's search. The other methods are single points. Fast diffusers' activation energies in Ti and Zr were on average 24% off the measured ones. That misses our mark for the values."}, {"for": ["V"], "about": "The other methods are single points. Fast diffusers' activation energies in Ti and Zr were on average 24% off the measured ones. That misses our mark for the values."}], "members": [{"member": "Ti", "r²SCAN": 0.53, "PBEsol": 0.44, "RPBE": 0.52, "optB86b-vdW": 0.45}, {"member": "V"}, {"member": "Zr", "r²SCAN": 0.71, "PBEsol": 0.6, "RPBE": 0.7, "optB86b-vdW": 0.62}, {"member": "Nb", "r²SCAN": 0.21, "PBEsol": 0.25, "RPBE": 0.25, "optB86b-vdW": 0.25}, {"member": "Hf", "r²SCAN": 0.89, "PBEsol": 0.85, "RPBE": 0.93, "optB86b-vdW": 0.87}, {"member": "Ta", "r²SCAN": 0.26, "PBEsol": 0.28, "RPBE": 0.26, "optB86b-vdW": 0.28}, {"member": "β-Ta", "r²SCAN": 0.92, "PBEsol": 0.89, "RPBE": 0.85, "optB86b-vdW": 0.89}, {"member": "β-W", "r²SCAN": 0.32, "PBEsol": 0.33, "RPBE": 0.31, "optB86b-vdW": 0.32}]}]}